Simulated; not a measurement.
{"formula": "BiB3O6", "space_group": "P2_1/c", "property": "large polarons", "method": {"name": "r²SCAN, by Fröhlich's model and Feynman's solution of it, from the band masses, the Born charges and the vibrations at Γ", "program": "dft", "known_error": "In our tests on six simple semiconductors and halides, the electrons' coupling lay within 20% of the value that follows from measurements in five (listed by Devreese, arXiv:cond-mat/0004497) and was half of it in CuCl (whose measured phonon we took from memory), and holes, edges of d or f bands and compounds of Pb, Bi or Po weren't tested."}, "notes": ["Spin–orbit coupling is left out. Where an edge is made of the levels of Bi, other than s levels, it can change that carrier's mass severalfold, and the other values change with the mass.", "Masses are in electron masses, at the polar phonons' energy from each band edge, and α is the Fröhlich coupling. The model leaves out short-range forces, which can trap a carrier whatever its α.", "Here k is in the reciprocal vectors of the cell that is given.", "The remaining notes are on the crystal's structure and ground state.", "With spin–orbit coupling a gap in r²SCAN is usually too narrow, so it needn't be nearer the real one than the gap without."], "values": {"electron_frohlich_coupling": null, "electron_polaron_binding_meV": null, "electron_polaron_mass_m_e": null, "hole_frohlich_coupling": 4.91, "hole_polaron_binding_meV": 289, "hole_polaron_mass_m_e": null, "mean_longitudinal_polar_phonon_meV": 54}, "structure": {"cell": {"a": 4.425, "b": 6.735, "c": 14.001, "beta": 95.59}, "sites": [["Bi", "4e", 0.2206, 0.2017, 0.069], ["B", "4e", 0.1216, 0.081, 0.3599], ["B", "4e", 0.1726, 0.6899, 0.7476], ["B", "4e", 0.3436, 0.7409, 0.088], ["O", "4e", 0.0635, 0.1816, 0.2672], ["O", "4e", 0.158, 0.5632, 0.0936], ["O", "4e", 0.233, 0.6187, 0.8406], ["O", "4e", 0.2338, 0.6306, 0.506], ["O", "4e", 0.3413, 0.1891, 0.4273], ["O", "4e", 0.346, 0.6393, 0.6763]], "relaxed_in": "r²SCAN", "starting_structure": "a calculated one from the Materials Project"}, "ground_state": {"method": "r²SCAN", "program": "dft", "energy_above_hull_meV_per_atom": 6, "magnetic_order": "none"}, "notes_on_the_results": {"notes": ["ε∞ is 3.60 and ε₀ is 15.4, and 1/ε∞ − 1/ε₀, as a mean over directions, is 0.210. The longitudinal polar modes that screen most lie between 20 and 175 meV. One mean stands for them only roughly.", "Electrons, at a point near k = (0.5, 0.41, 0.05): by our interpolation, one of their bands is flat, or curves the other way, in some direction, so no mass is given, and the model isn't applied.", "Holes, at the zone-boundary point k = (0, 0.5, 0): the conductivity mass is 1.6, and α uses ⟨√m⟩² = 1.9, over 2 bands. Summed over the polar modes, α is 4.91, and with a mean phonon of 55 meV the length √(ħ/2mω) is 6.1 Å. The polaron is bound by 289 meV, and its mass is 9.3. With the band's anisotropy, the coupling adds to the polaron's mass, to first order, as α = 6.47 would in a round band. The bands' mixing, which is left out, would make the polaron heavier. By direction and band, the masses run from about 0.59 to 11 or more, so one mass stands for them only roughly. The polaron's mass counts as no value, since at so strong a coupling it rises steeply with any error in α, and the carrier may trap itself.", "Each band within 0.12 eV of an edge is calculated out to 0.4 Å⁻¹ from it, and interpolated smoothly between the calculated directions. The conductivity mass is from the carriers' mean squared speed in those bands, by Boltzmann's weights. Their kT is set to two fifths of the phonons' energy, so that a parabolic band's current would be carried at that energy.", "For the coupling and the range of masses, a band is taken as a parabola in each direction, which understates α and the polaron's mass where it flattens further out. Where it doesn't reach the phonons' energy, the parabola is fitted where it comes nearest to that, and is rough. In the coupling, a split-off band counts by its Boltzmann factor at 300 K, or is left out if it's over 0.04 eV away and flat in some direction. A polaron's mass is the conductivity mass times the factor that Feynman's whole solution gives for the ellipsoid that best fits its band.", "The remaining notes are on the crystal's structure and ground state.", "The crystal lies 6 meV per atom above another structure of this formula, one from the Materials Project in space group Pca2_1.", "Without spin–orbit coupling, a wide gap in r²SCAN of an oxide of Bi is typically within about 10% of the measured edge of absorption."]}, "run_times": {"this_property": ["r²SCAN DFPT Γ-point phonons, permittivity and Born charges with their ground state (40 atoms, 30 k-points, further k-points of its own for the field's response): 2.2 min on 16 vCPUs (Intel Xeon).", "r²SCAN single point with band energies, 3 runs (40 atoms, 30 k-points): from 11 s (bands at 1 k-point) to 88 s (bands at 393 k-points) on 16 vCPUs (Intel Xeon), summing to 2.3 min.", "Together these used 72 vCPU-minutes."]}}